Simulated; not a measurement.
{"formula": "CaCu3Cr2Sb2O12", "space_group": "Pn-3", "property": "orbital make-up of the electronic states", "method": {"name": "r²SCAN+U (U = 3 eV on Cu and 1 eV on Cr), with Löwdin's projections of the states", "program": "our DFT code", "known_error": "In our tests on eleven compounds of Cr to Ni, VASP's U, which acts on other orbitals than our DFT code's, gave the d states 1 to 9 points more of the valence edge, in one made the lowest empty state another band's, and moved the d states' centre up by up to 0.4 eV and the anion's p down by up to 0.6 in the five where those were compared, while another choice of orbitals often changes a share by 10 to 60% of itself."}, "notes": ["Our DFT code projects the states on free atoms' orbitals, made orthogonal by Löwdin's method, and our own script averages over energy, so counts and shares are approximate.", "A shell's centre is the mean energy of the middle 80% of its filled states, over all its element's atoms, and its marks are the means around their 10% and 90% points. Its count includes its share of the bonds, so a formally empty shell has one too.", "What a shell has below the lowest energy that is counted, as in the 2s bands of N, O and F, is left out, so its count can be short.", "Energies are from the valence-band top, and states are counted down to −12 eV, or −17 for Sb 5s. A shell may have gaps between its marks, so its centre is a mean and needn't be a level. Weight in a distant band can pull a mark far out, and the centre too.", "The U lowers the filled states of the shell that it acts on and raises the empty ones, so these figures depend on its size.", "The shares of the highest filled and the lowest empty state are means over any states that are degenerate with them. Those within 0.3 eV can differ, since a flatter band nearby can outweigh that state.", "The rest of the states lies in shells that aren't named, such as most elements' outer s, or in no orbital, as between the atoms. Most metals' empty p shells aren't projected on, so their neighbours' counts and shares take in part of that weight.", "The empty d shell of Ca is projected on for the shares, and not for the counts.", "The d shell of Ca is wide enough to take in part of the neighbours' states, so its weight in the filled states can be too high.", "These states are calculated without spin–orbit coupling, which would split Sb 5p.", "The remaining notes are on the crystal's structure and ground state.", "In our tests on ten oxides and oxychlorides of divalent Cu, the gap in r²SCAN with a U missed measured ones by 0.4 eV on average, and was from 1.0 too narrow to 0.4 too wide.", "r²SCAN+U can choose the wrong magnetic order, or give one to a crystal that really has none."], "caution": "The crystal's structure or ground state is in some doubt; see the notes after the results.", "structure": {"origin_choice": 2, "cell": {"a": 7.462}, "sites": [["Ca", "2a", 0.25, 0.25, 0.25], ["Cu", "6d", 0.25, 0.75, 0.75], ["Cr", "4b", 0, 0, 0], ["Sb", "4c", 0.5, 0.5, 0.5], ["O", "24h", 0.054, 0.5731, 0.7504]], "relaxed_in": "r²SCAN+U (U = 3 eV on Cu and 1 eV on Cr)", "starting_structure": "a calculated one from the Open Quantum Materials Database"}, "values": {"filled_shells": {"Cu 3d": {"electrons_per_atom": 9.2, "centre_eV": -3.83, "lower_mark_eV": -5.9, "upper_mark_eV": -2.1}, "Cr 3d": {"electrons_per_atom": 4.1, "centre_eV": -2.44, "lower_mark_eV": -5.7, "upper_mark_eV": -0.4}, "Sb 5s": {"electrons_per_atom": 0.7, "centre_eV": -9.16, "lower_mark_eV": -9.3, "upper_mark_eV": -6.8}, "Sb 5p": {"electrons_per_atom": 1.1, "centre_eV": -5.9, "lower_mark_eV": -6.8, "upper_mark_eV": -3.2}, "O 2p": {"electrons_per_atom": 5.1, "centre_eV": -3.6, "lower_mark_eV": -6.5, "upper_mark_eV": -1.4}}, "shares_within_0.3_eV_of_the_valence_band_top_percent": {"Cr 3d": 47, "O 2p": 47, "Cu 3d": 2, "the rest": 3}, "shares_within_0.3_eV_of_the_conduction_band_bottom_percent": {"Cu 3d": 58, "O 2p": 23, "Cr 3d": 9, "Sb 5s": 2, "Sb 5p": 1, "the rest": 8}, "shares_of_the_highest_filled_state_percent": {"O 2p": 50, "Cr 3d": 47, "Ca 3d": 1, "Cu 3d": 1, "the rest": 2}, "shares_of_the_lowest_empty_state_percent": {"Cu 3d": 53, "O 2p": 17, "Cr 3d": 15, "Sb 5s": 4, "Sb 5p": 1, "the rest": 10}, "other_spins_edge_below_the_valence_band_top_eV": 0.65, "other_spins_edge_above_the_conduction_band_bottom_eV": 1.19, "top_and_bottom_have_opposite_spins": false}, "ground_state": {"method": "r²SCAN+U", "program": "our DFT code", "energy_above_hull_meV_per_atom": 0, "magnetic_order": "ferrimagnetic"}, "notes_on_the_results": {"notes": ["The remaining notes are on the crystal's structure and ground state.", "The electrons with a U may settle in several states, and this is the lowest that a search found in this cell."]}, "run_times": {"this_property": ["Our DFT code, r²SCAN+U single point with density of states, 2 runs (40 atoms, 4×4×4 k-mesh, 8×8×8 k-mesh for the density of states, spin-polarised): 1.7 min each on 16 vCPUs (AMD EPYC).", "Of these, the runs added for the analysis of the shells (methods run: r²SCAN+U) used 27 vCPU-minutes.", "Of these, the runs added for the analysis of the band edges (methods run: r²SCAN+U) used 27 vCPU-minutes.", "A calculation may also rest on runs that weren't added for it."]}}